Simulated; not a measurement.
{"title": "HF breaking the Si–Si chain bond of (*Si)(*SiH)₂SiF, with NH₃ as the proton's relay, on Si(110), with one H on each top Si atom", "sort": "cleavage of a chain bond", "process": "chemical etching, by neutral molecules or atoms in a vacuum, with no ions, light or solvent", "equation": "(*Si)(*SiH)₂SiF + HF(g) + NH₃(g) → (*Si)(*SiH)SiF₂ + *SiH₂ + NH₃(g)", "notation": "A star marks an atom that is bound to the rest of the solid, a dot a dangling bond, and (g) one molecule or atom in the gas.", "surface": "Si(110), with one H on each top Si atom. On the reacting Si atom, F took the place of H.", "molecules": ["HF, hydrogen fluoride", "NH₃, ammonia"], "series": [{"series": "A molecule breaks one of a surface atom's bonds (the etchant: HF; the surface: Si(110), with one H on each top Si atom; the site: 1; the bond: to *SiH (a chain bond); the atom's end groups: F; the atom's bonds to the solid: 3)", "what_changes": "the proton's relay", "here": "NH₃"}, {"series": "A molecule breaks one of a surface atom's bonds (the etchant: HF; the proton's relay: NH₃; the surface: Si(110), with one H on each top Si atom; the site: 1; the atom's end groups: F; the atom's bonds to the solid: 3; the kind of bond: one to the solid)", "what_changes": "the bond", "here": "to *SiH (a chain bond)"}, {"series": "A molecule breaks one of a surface atom's bonds (the etchant: HF; the proton's relay: NH₃; the atom's end groups: F; the atom's bonds to the solid: 3; the kind of bond: one to the solid)", "what_changes": "the surface and its site, and where an atom has unlike bonds the one that breaks", "here": "Si(110), with one H on each top Si atom; site 1; (*Si)(*SiH)₂SiF; bond to *SiH (a chain bond)"}, {"series": "A molecule breaks one of a surface atom's bonds (the etchant: HF; the proton's relay: NH₃; the surface: Si(110), with one H on each top Si atom; the site: 1; the atom's end groups at first: F; the kind of bond: one to the solid; the earlier steps' gas: HF)", "what_changes": "the number of earlier steps on that atom, and where an atom has unlike bonds the one that breaks", "here": "0, (*Si)(*SiH)₂SiF, bond to *SiH (a chain bond)"}], "method": {"slab": "The slab was cut from the bulk crystal, with 5 atomic layers and an H-capped back. The lowest layer and its H are held. For this record DFT relaxed all but the 24 held atoms of the slab's 84 (Si₆₀H₂₃F), in a periodic cell of 11.53 by 10.87 Å at 90° (1.25 nm²) that is 27.5 Å high. The cell's sides and the held atoms' places were set beforehand, with our DFT code, another plane-wave PAW code.", "dft": "Plane-wave PAW DFT in VASP 6.6.1, with a cutoff of 500 eV, a 2×2 mesh of k-points shifted from Γ by 0.5 and 0.5 of a step, Gaussian smearing of 0.01 eV and a dipole correction. Each gas is one molecule in a box, at the same cutoff. The PAW datasets are VASP's F_GW_new, H_GW, N_GW_new and Si, whose projectors are applied in real space on slabs. Structures were converged on r²SCAN+rVV10's own forces, to 0.03 eV/Å unless a doubt says otherwise, by our optimiser, in which a learned potential only chooses the next point. Each energy is then a single point from a fresh start, with its total moment held at a whole number. Where a closed shell on a slab had orbitals that polarise easily, or a narrow gap, a start with opposed moments was tried too, and a triplet if that won, if the gap was narrow or, in r²SCAN+rVV10, if one atom had filled and empty levels close together. A molecule with a small gap was tried at other total moments. Other methods began from r²SCAN+rVV10's moments, and on a slab kept an open shell's total. The lowest state is given, and that search can miss a lower one. The values in HSE06-D3(BJ), rev-vdW-DF2 and RPBE are such single points on r²SCAN+rVV10's structures, and not those methods' own minima or saddles. RPBE has no dispersion term, so can put a state that dispersion binds, as it does a large adsorbed molecule, far too high. Short launches in RPBE start each run, seed its spins, and print the charges of r²SCAN+rVV10's orbitals, which they then hold still. Their energies and forces, of which VASP can warn, aren't used. HSE06's exact exchange is on VASP's coarser grid (PRECFOCK = Fast), which by an estimate puts about 1% of such cases off by 0.02 to 0.05 eV, or over 10% of a small value.", "search": "Paths were searched with the potential PET-MAD (PET-MAD-S 1.6, learned from r²SCAN without spin), with D3(BJ) added. From 2 choices of reacting atoms it relaxed 166 poses with the bonds half made, tried to climb from 16 of them to saddles, and drove the bonds from 16 other starts, and found 21 paths, repeats included. 3 of the lowest paths were then tried in DFT. The record gives one that runs downhill from the gas if there is one, and otherwise the lowest, preferring those without side reactions. Each saddle has a negative curvature in DFT, and was followed down on both sides. A lower path, or another reaction altogether, may exist. Any barrier between the gas and the path's start wasn't searched for in DFT. Beside those counts, a second search from 27 new starts, with another learned potential, offered DFT two further paths. The path that is given came from it. The lowest product was also sought by a second search, from new starts.", "clusters": "A value “on a cluster” is the slab's in HSE06-D3(BJ), plus the named method's less HSE06-D3(BJ)'s on H17F2NSi6, which is cut from each structure around the reacting atoms, with H on its 10 cut bonds. A gas is its own cluster. Those runs are PySCF's, all-electron and scalar-relativistic (X2C), with density fitting and no counterpoise correction. The functionals are in x2c-TZVPPall with added diffuse functions, and the VV10 and rVV10 terms are evaluated on densities that were converged without them. CCSD(T) is on restricted Hartree–Fock orbitals in x2c-TZVPPall, with a frozen core, and without the empty natural orbitals that MP2 and HSE06 hardly fill. MP2 adds those orbitals and the step to x2c-QZVPPall with diffuse functions, without extrapolating. Whatever the cluster leaves out, such as most of a molecule's binding by dispersion, stays the hybrid's. As a test of the cut, the change from r²SCAN+rVV10 to HSE06-D3(BJ) in the barrier differs by 0.01 eV between cluster and slab, or 1% of that value. In six steps of deposition, ωB97M-V's values on a cluster lay a mean 0.07 eV (6%) from its values on the whole slab in our DFT code, mostly binding more, and 0.19 eV (25%) for one adsorption.", "zero_point_terms": "They are harmonic, from the vibrations of 16 atoms at and around the reacting bonds, with all the others held. DFT's are from central differences of 0.03 Å, which soften the turning of an X–H, so that a free H₂'s or HF's reads up to about 200i cm⁻¹. "}, "known_errors": ["Where 17 saddles from the same search were set against experiments, mostly for small molecules on silicon and metals, r²SCAN+rVV10's energy from the gas was off by 0.38 eV on average (70% of their mean size), and too low in 16. Against seven measured activation energies of eliminations from silanes, halodisilanes and germanes in the gas, r²SCAN+rVV10 with zero-point terms was off by 0.18 eV on average (8%), and missed our mark on the changes between like reactions (0.28 eV off, or about 100% of their mean size). On those molecules ωB97M-V (7%) and CCSD(T) (5%) met our marks. The highest step of one atom's removal didn't predict the measured activation energies of eight whole etches of Si and SiO₂, and missed our mark. Three of those, all by halogens or their atoms, had a stage for which no path to a stable product was found, and the other five were off by 0.8 eV on average (about 80%). These checks, and any counts of repeated searches, are from calculations in our DFT code, another code. The quickest 26 of 28 steps that were searched afresh in both codes had the same sort of outcome, though in one a search found only a part of the path. Their r²SCAN+rVV10 barriers and other energies differed by a mean 0.018 eV (under 2%), and by at most 0.05 eV but for two reaction energies (0.13 and 0.28 eV), whose searches probably found different products. The other 2 weren't compared.", "In a random 44 steps with a whole barrier, a harder search from another seed moved that by a mean 0.04 eV (3%), and lowered no highest saddle by over 0.05 eV, but in two it found only a barrier 0.3 or 0.5 eV (5 or 48%) higher. Of eight with a partial or stray path, it lowered one by 1.05 eV (75% of those barriers' mean). Of 11 with no barrier, it gave a saddle in one. ", "Energies are electronic ones, extrapolated to no smearing, with no zero-point, thermal or entropy terms and no spin–orbit coupling. They hold for this slab and coverage, and the slab's size wasn't varied for this case."], "reacting_bonds": {"mechanism_searched": "The reacting Si atom gains F, and the Si atom from which it parts gains H. The proton goes by way of NH₃, which takes it and gives up one of its own.", "site_and_mechanism": "by a relay", "bonds_to_form": ["Si49–F85", "N87–H86", "Si56–H88"], "bonds_to_break": ["F85–H86", "N87–H88", "Si49–Si56"]}, "outcome": "Two saddles were found on the path.", "values": [{"quantity": "barrier", "definition": "The energy of saddle 2 less that of the adsorbed complex. It's the path's largest rise from a minimum to a later saddle. The path itself starts 0.04 eV above the latter, and no barrier between those two was calculated.", "eV": {"r²SCAN+rVV10": 1.31, "CCSD(T) on a cluster": 1.6, "HSE06-D3(BJ)": 1.5, "rev-vdW-DF2": 1.35, "RPBE": 1.81, "ωB97M-V on a cluster": 1.49}, "agreement": "The slab's 3 methods with dispersion span 0.19 eV, or 15% of r²SCAN+rVV10's value.", "zero_point_term_to_add_eV": {"r²SCAN+rVV10": -0.11}}, {"quantity": "saddle's energy from the gas", "definition": "The energy of saddle 2 less that of the reactants apart. It's negative where the saddle lies below the gas's level.", "eV": {"r²SCAN+rVV10": 0.32, "CCSD(T) on a cluster": 0.78, "HSE06-D3(BJ)": 0.56, "rev-vdW-DF2": 0.39, "RPBE": 1.29, "ωB97M-V on a cluster": 0.6}, "agreement": "The slab's 3 methods with dispersion agree on the sign, and span 0.24 eV, or 75% of r²SCAN+rVV10's value. RPBE, without dispersion, has the same sign as r²SCAN+rVV10.", "zero_point_term_to_add_eV": {"r²SCAN+rVV10": 0.05}}, {"quantity": "reverse barrier", "definition": "The energy of saddle 2 less that of the path's end. It's the largest such rise on the way back from the path's end.", "eV": {"r²SCAN+rVV10": 1.1, "CCSD(T) on a cluster": 1.29, "HSE06-D3(BJ)": 1.07, "rev-vdW-DF2": 0.98, "RPBE": 0.9, "ωB97M-V on a cluster": 1.28}, "agreement": "The slab's 3 methods with dispersion span 0.12 eV, or 11% of r²SCAN+rVV10's value.", "zero_point_term_to_add_eV": {"r²SCAN+rVV10": -0.11}}, {"quantity": "adsorption energy", "definition": "The energy of the adsorbed complex less that of the reactants apart. It's negative where the gas binds, before it reacts. Only places near the reacting sites were searched.", "eV": {"r²SCAN+rVV10": -0.99, "CCSD(T) on a cluster": -0.82, "HSE06-D3(BJ)": -0.94, "rev-vdW-DF2": -0.96, "RPBE": -0.52, "ωB97M-V on a cluster": -0.89}, "agreement": "The slab's 3 methods with dispersion agree on the sign, and span 0.05 eV, or 5% of r²SCAN+rVV10's value. RPBE, without dispersion, has the same sign as r²SCAN+rVV10.", "zero_point_term_to_add_eV": {"r²SCAN+rVV10": 0.16}}, {"quantity": "reaction energy", "definition": "The energy of the products apart less that of the reactants apart. It's negative where the step releases energy. The surface after was relaxed from this path's end, and may not be in its lowest form.", "eV": {"r²SCAN+rVV10": -0.42, "CCSD(T) on a cluster": -0.33, "HSE06-D3(BJ)": -0.24, "rev-vdW-DF2": -0.27, "RPBE": 0.26, "ωB97M-V on a cluster": -0.44}, "agreement": "The slab's 3 methods with dispersion agree on the sign, and span 0.18 eV, or 43% of r²SCAN+rVV10's value. RPBE, without dispersion, has the opposite sign to r²SCAN+rVV10.", "zero_point_term_to_add_eV": {"r²SCAN+rVV10": 0.04}}, {"quantity": "reaction energy before anything leaves", "definition": "The energy of the path's end less that of the reactants apart.", "eV": {"r²SCAN+rVV10": -0.78, "CCSD(T) on a cluster": -0.52, "HSE06-D3(BJ)": -0.51, "rev-vdW-DF2": -0.58, "RPBE": 0.39, "ωB97M-V on a cluster": -0.67}, "agreement": "The slab's 3 methods with dispersion agree on the sign, and span 0.27 eV, or 35% of r²SCAN+rVV10's value. RPBE, without dispersion, has the opposite sign to r²SCAN+rVV10.", "zero_point_term_to_add_eV": {"r²SCAN+rVV10": 0.16}}, {"quantity": "desorption energy of what leaves", "definition": "The energy of the products apart less that of the path's end. It includes the surface's relaxation afterwards, and no barrier to it was searched for.", "eV": {"r²SCAN+rVV10": 0.36, "CCSD(T) on a cluster": 0.18, "HSE06-D3(BJ)": 0.27, "rev-vdW-DF2": 0.31, "RPBE": -0.14, "ωB97M-V on a cluster": 0.24}, "agreement": "The slab's 3 methods with dispersion agree on the sign, and span 0.09 eV, or 25% of r²SCAN+rVV10's value. RPBE, without dispersion, has the opposite sign to r²SCAN+rVV10.", "zero_point_term_to_add_eV": {"r²SCAN+rVV10": -0.12}}], "rate_constants": {"about": "log₁₀ of rates in s⁻¹ over one saddle at one site, by harmonic transition-state theory. Each takes its method's energies, and r²SCAN+rVV10's quantum vibrations of the atoms that the zero-point terms cover, with those under 50 cm⁻¹ raised to that. The spread is that of the methods with dispersion. It isn't the whole error, since tunnelling, other paths, anharmonic motion and the other atoms' entropy are left out. None is given where a barrier is too low for the theory, or from a molecule that the method binds by under 3kT. They haven't been checked against measurements, and aren't rates of growth or etching.", "tables": [{"of": "From the adsorbed complex over saddle 2. The molecule can desorb instead, so this doesn't rank gases by how readily they react.", "rates": [{"celsius": 25, "log10_per_second": {"r²SCAN+rVV10": -8.6, "CCSD(T) on a cluster": -13.5, "HSE06-D3(BJ)": -11.7, "rev-vdW-DF2": -9.3, "RPBE": -17.1, "ωB97M-V on a cluster": -11.6}, "spread_in_decades": 4.9}, {"celsius": 250, "log10_per_second": {"r²SCAN+rVV10": 0.1, "CCSD(T) on a cluster": -2.6, "HSE06-D3(BJ)": -1.7, "rev-vdW-DF2": -0.3, "RPBE": -4.7, "ωB97M-V on a cluster": -1.6}, "spread_in_decades": 2.7}, {"celsius": 600, "log10_per_second": {"r²SCAN+rVV10": 4.8, "CCSD(T) on a cluster": 3.1, "HSE06-D3(BJ)": 3.7, "rev-vdW-DF2": 4.6, "RPBE": 1.9, "ωB97M-V on a cluster": 3.8}, "spread_in_decades": 1.7}]}, {"of": "Backwards from the path's end over saddle 2. The molecule can desorb instead, so this doesn't rank gases by how readily they react.", "rates": [{"celsius": 25, "log10_per_second": {"r²SCAN+rVV10": -3.6, "CCSD(T) on a cluster": null, "HSE06-D3(BJ)": -3.1, "rev-vdW-DF2": -1.6, "RPBE": null, "ωB97M-V on a cluster": -6.6}}, {"celsius": 250, "log10_per_second": {"r²SCAN+rVV10": 3.9, "CCSD(T) on a cluster": null, "HSE06-D3(BJ)": 4.2, "rev-vdW-DF2": 5.0, "RPBE": null, "ωB97M-V on a cluster": null}}, {"celsius": 600, "log10_per_second": {"r²SCAN+rVV10": 7.9, "CCSD(T) on a cluster": null, "HSE06-D3(BJ)": null, "rev-vdW-DF2": null, "RPBE": null, "ωB97M-V on a cluster": null}}]}]}, "notes": ["Where two minima follow each other on the path, the saddle between them wasn't located. They can differ in conformation or in bonding.", "A separate search over sites and conformers found no product of this equation alone that lies more than 0.05 eV below this path's."], "states": {"about": "All of these are r²SCAN+rVV10's, unless a key names another method. An atom's number is its place in the cell, and a bonded neighbour is any atom within about 1.3 times the sum of the covalent radii, which at a saddle can be a mere contact. Energies count from the surface before the step, with any arriving gas far away. An imaginary wavenumber is from DFT's curvature along a direction that the optimiser's model gave, so its size is roughly a lower limit. Stiff vibrations are the harmonic ones above 1300 cm⁻¹, of the atoms around the reacting bonds alone. A slab's gap and edges are those of the whole thin slab at its k-points, surface states and underside included, so they aren't the material's own. Those points omit Γ, so they can overstate even the slab's gap, and serve only to compare states. Where a molecule has no bound empty level, its LUMO is a state of its box. The dipole is the whole cell's, and is positive where its positive end is on top. Bader's charges are left out where their basins were doubtful, and on a slab with covalent bonds between like atoms, where their signs can mislead. Hirshfeld's are on another scale, and are usually several times smaller. ", "in_order": [{"state": "the surface before the step", "is": "a minimum", "lengths_Å": {"Si49–Si56": 2.34}, "stiff_vibrations_per_cm": [2147, 2149, 2153], "bonded_neighbours_Å": {"Si49": "F84 1.62, Si58 2.34, Si56 2.34, Si46 2.35", "Si56": "H79 1.49, Si53 2.34, Si49 2.34, Si38 2.35"}, "hirshfeld_charges_e": {"Si49": 0.18, "Si56": 0.06}, "gap_eV": {"r²SCAN+rVV10": 2.08, "HSE06-D3(BJ)": 2.51}, "band_edges_from_the_vacuum_eV": {"r²SCAN+rVV10": {"highest_filled": -5.45, "lowest_empty": -3.37}, "HSE06-D3(BJ)": {"highest_filled": -5.69, "lowest_empty": -3.18}}, "dipole_e_Å": -0.1}, {"state": "the first arriving gas", "is": "a molecule of HF", "lengths_Å": {"F85–H86": 0.92}, "stiff_vibrations_per_cm": [4055], "bonded_neighbours_Å": {"F85": "H86 0.92", "H86": "F85 0.92"}, "hirshfeld_charges_e": {"F85": -0.22, "H86": 0.22}, "homo_lumo_gap_eV": {"r²SCAN+rVV10": 9.72, "HSE06-D3(BJ)": 10.73}}, {"state": "the second arriving gas", "is": "a molecule of NH₃", "lengths_Å": {"N87–H88": 1.01}, "stiff_vibrations_per_cm": [1663, 1665, 3449, 3570, 3574], "bonded_neighbours_Å": {"N87": "H89 1.01, H88 1.01, H90 1.01", "H88": "N87 1.01"}, "hirshfeld_charges_e": {"N87": -0.3, "H88": 0.1}, "homo_lumo_gap_eV": {"r²SCAN+rVV10": 6.21, "HSE06-D3(BJ)": 6.75}}, {"state": "the adsorbed complex", "is": "a minimum off the path, the lowest that was found with the gas whole, which may lie at another site", "energy_eV": -0.99, "lengths_Å": {"N87–H86": 1.56, "F85–H86": 0.99, "N87–H88": 1.01, "H89–F84": 2.07, "F85–Si53": 3.12}, "bonded_neighbours_Å": {"Si53": "H76 1.49, Si60 2.34, Si56 2.35, Si44 2.35", "F84": "Si49 1.64", "F85": "H86 0.99", "H86": "F85 0.99", "N87": "H88 1.01, H90 1.01, H89 1.02", "H88": "N87 1.01", "H89": "N87 1.02"}, "hirshfeld_charges_e": {"Si53": 0.07, "F84": -0.18, "F85": -0.27, "H86": 0.09, "N87": -0.19, "H88": 0.14, "H89": 0.1}, "gap_eV": {"r²SCAN+rVV10": 2.08, "HSE06-D3(BJ)": 2.51}, "dipole_e_Å": 0.14}, {"state": "the path's start", "is": "a minimum", "energy_eV": -0.96, "lengths_Å": {"Si49–F85": 3.09, "N87–H86": 1.56, "Si56–H88": 3.51, "F85–H86": 0.99, "N87–H88": 1.02, "Si49–Si56": 2.35}}, {"state": "saddle 1", "is": "a saddle", "energy_eV": -0.75, "lengths_Å": {"Si49–F85": 2.07, "N87–H86": 1.19, "Si56–H88": 3.35, "F85–H86": 1.24, "N87–H88": 1.02, "Si49–Si56": 2.35}, "angles_deg": {"H86–F85–Si49": 105, "Si56–Si49–F85": 83, "F85–H86–N87": 173, "H88–N87–H86": 109, "N87–H88–Si56": 109, "Si49–Si56–H88": 75}, "bonded_neighbours_Å": {"Si49": "F84 1.65, F85 2.07, Si58 2.34, Si56 2.35, Si46 2.43", "Si56": "H79 1.50, Si53 2.34, Si38 2.35, Si49 2.35", "F85": "H86 1.24, Si49 2.07", "H86": "N87 1.19, F85 1.24", "N87": "H89 1.01, H90 1.02, H88 1.02, H86 1.19", "H88": "N87 1.02"}, "hirshfeld_charges_e": {"Si49": 0.18, "Si56": 0.04, "F85": -0.22, "H86": 0.1, "N87": -0.1, "H88": 0.14}, "gap_eV": {"r²SCAN+rVV10": 2.07, "HSE06-D3(BJ)": 2.5}, "dipole_e_Å": 0.74}, {"state": "intermediate 1", "is": "a minimum", "energy_eV": -0.78, "lengths_Å": {"Si49–F85": 1.85, "N87–H86": 1.08, "Si56–H88": 3.32, "F85–H86": 1.46, "N87–H88": 1.03, "Si49–Si56": 2.36}}, {"state": "intermediate 2", "is": "a minimum", "energy_eV": -0.7, "lengths_Å": {"Si49–F85": 1.85, "N87–H86": 1.03, "Si56–H88": 4.09, "F85–H86": 3.0, "N87–H88": 1.02, "Si49–Si56": 2.36}}, {"state": "saddle 2", "is": "a saddle", "energy_eV": 0.32, "lengths_Å": {"Si49–F85": 1.63, "N87–H86": 1.02, "Si56–H88": 1.82, "F85–H86": 3.39, "N87–H88": 1.32, "Si49–Si56": 3.08}, "angles_deg": {"H86–F85–Si49": 82, "Si56–Si49–F85": 71, "F85–H86–N87": 49, "H88–N87–H86": 110, "N87–H88–Si56": 157, "Si49–Si56–H88": 58}, "imaginary_wavenumber_per_cm": 914, "bonded_neighbours_Å": {"Si49": "F85 1.63, F84 1.64, Si58 2.37, Si46 2.38", "Si56": "H79 1.52, H88 1.82, Si38 2.32, Si53 2.35", "F85": "Si49 1.63", "H86": "N87 1.02", "N87": "H89 1.01, H90 1.02, H86 1.02, H88 1.32", "H88": "N87 1.32, Si56 1.82"}, "hirshfeld_charges_e": {"Si49": 0.27, "Si56": -0.01, "F85": -0.19, "H86": 0.14, "N87": -0.11, "H88": 0.03}, "gap_eV": {"r²SCAN+rVV10": 2.0, "HSE06-D3(BJ)": 2.43}, "dipole_e_Å": 0.61}, {"state": "the path's end", "is": "a minimum", "energy_eV": -0.78, "lengths_Å": {"Si49–F85": 1.65, "N87–H86": 1.02, "Si56–H88": 1.52, "F85–H86": 3.33, "N87–H88": 2.61, "Si49–Si56": 3.2}, "bonded_neighbours_Å": {"Si49": "F84 1.63, F85 1.65, H88 1.85, N87 2.12, Si58 2.40, Si46 2.47", "Si56": "H79 1.50, H88 1.52, Si38 2.31, Si53 2.32", "F85": "Si49 1.65", "H86": "N87 1.02", "N87": "H86 1.02, H90 1.02, H89 1.02, Si49 2.12", "H88": "Si56 1.52, Si49 1.85"}, "hirshfeld_charges_e": {"Si49": 0.28, "Si56": 0.14, "F85": -0.19, "H86": 0.14, "N87": -0.15, "H88": -0.09}, "gap_eV": {"r²SCAN+rVV10": 2.0, "HSE06-D3(BJ)": 2.44}, "dipole_e_Å": 0.53, "other_bonds_since_the_reactants": "Si49–N87 and Si49–H88 formed"}, {"state": "the surface after the step", "is": "a minimum", "lengths_Å": {"Si49–F85": 1.62, "Si56–H88": 1.5, "Si49–Si56": 3.17}, "stiff_vibrations_per_cm": [2077, 2154, 2171, 2197], "bonded_neighbours_Å": {"Si49": "F85 1.62, F84 1.62, Si58 2.35, Si46 2.38", "Si56": "H79 1.49, H88 1.50, Si38 2.30, Si53 2.33", "F85": "Si49 1.62", "H88": "Si56 1.50"}, "hirshfeld_charges_e": {"Si49": 0.3, "Si56": 0.14, "F85": -0.18, "H88": -0.09}, "gap_eV": {"r²SCAN+rVV10": 2.05, "HSE06-D3(BJ)": 2.49}, "band_edges_from_the_vacuum_eV": {"r²SCAN+rVV10": {"highest_filled": -5.5, "lowest_empty": -3.45}, "HSE06-D3(BJ)": {"highest_filled": -5.75, "lowest_empty": -3.26}}, "dipole_e_Å": -0.15}, {"state": "the leaving gas", "is": "a molecule of NH₃", "lengths_Å": {"N87–H86": 1.01}, "stiff_vibrations_per_cm": [1661, 1665, 3448, 3569, 3572], "bonded_neighbours_Å": {"H86": "N87 1.01", "N87": "H90 1.01, H86 1.01, H89 1.01"}, "hirshfeld_charges_e": {"H86": 0.1, "N87": -0.3}, "homo_lumo_gap_eV": {"r²SCAN+rVV10": 6.2, "HSE06-D3(BJ)": 6.75}}]}, "structures": {"about": "Positions in Å of the reacting groups and the atoms that hold them, with the vacuum along +z. The minima and saddles are r²SCAN+rVV10's. The slab is periodic in its plane, so two bonded atoms may be printed a cell apart.", "the path's start": "Si38 3.85 6.79 12.96; Si46 5.77 2.74 12.95; Si49 5.77 4.11 14.87; Si53 1.92 4.09 14.85; Si56 3.84 5.44 14.89; Si58 7.70 5.44 14.90; H79 3.78 6.34 16.07; F84 5.76 3.02 16.08; F85 5.76 5.40 17.67; H86 5.11 4.72 17.99; N87 4.11 3.59 18.39; H88 3.27 3.61 17.83; H89 3.84 3.55 19.36; H90 4.60 2.73 18.15", "saddle 1": "Si38 3.85 6.78 12.95; Si46 5.78 2.83 13.02; Si49 5.78 4.13 15.08; Si53 1.91 4.09 14.83; Si56 3.83 5.43 14.88; Si58 7.72 5.44 14.91; H79 3.68 6.35 16.05; F84 5.75 2.70 15.90; F85 5.74 4.79 17.04; H86 4.91 4.05 17.60; N87 4.11 3.26 18.00; H88 3.25 3.36 17.46; H89 3.90 3.35 18.99; H90 4.49 2.34 17.80", "saddle 2": "Si38 3.82 6.82 12.89; Si46 5.75 2.71 13.03; Si49 6.14 3.74 15.14; Si53 2.01 4.13 14.84; Si56 3.77 5.68 14.91; Si58 7.74 5.47 14.89; H79 3.05 6.73 15.75; F84 7.24 2.68 15.74; F85 5.11 3.47 16.37; H86 6.34 6.44 17.45; N87 5.40 6.05 17.49; H88 4.97 5.80 16.27; H89 4.76 6.70 17.92; H90 5.41 5.16 17.99", "the path's end": "Si38 3.78 6.90 12.84; Si46 5.81 2.76 13.13; Si49 6.08 3.77 15.37; Si53 1.92 4.10 14.85; Si56 3.60 5.71 14.81; Si58 7.73 5.44 14.86; H79 3.52 6.59 16.02; F84 7.08 2.70 16.08; F85 4.67 3.11 15.91; H86 6.91 4.86 17.64; N87 5.98 4.70 17.27; H88 5.03 5.22 14.90; H89 5.49 5.59 17.26; H90 5.49 4.07 17.90"}, "run_times": ["search for the step's paths with the learned potential PET-MAD and D3(BJ) (90 atoms): 2,774 s on 16 vCPUs (AMD EPYC).", "starts for a second search with the learned potential PET-MAD and D3(BJ) (90 atoms): 347 s on 8 vCPUs (AMD EPYC).", "searches for saddles and their ends with a learned potential, and not DFT (90 atoms): 50 s on one shared H100.", "single points on a second search's paths with the learned potential PET-MAD and D3(BJ) (90 atoms): 122 s on 4 vCPUs (AMD EPYC).", "search for the lowest product with the learned potential PET-MAD and D3(BJ), 2 runs (86 to 90 atoms): 248 to 376 s each on 16 vCPUs (AMD EPYC).", "first guesses at the step's saddles with the learned potential PET-MAD and D3(BJ) (86 atoms): 213 s on 16 vCPUs (AMD EPYC).", "relaxations with a learned potential, and not DFT (86 atoms): 43 s on one shared H100.", "checks of the proposed structures with the learned potential PET-MAD and D3(BJ) (86 atoms): 26 s on 8 vCPUs (AMD EPYC).", "single points of a molecule or a capped cluster in HSE06-D3(BJ), ωB97M-V, r²SCAN+rVV10, in a triple-zeta basis, in PySCF, 9 runs (2 to 26 atoms): 10 to 365 s each on 8 vCPUs (AMD EPYC, Intel Xeon).", "CCSD(T) of a molecule or a capped cluster in a triple-zeta basis, with MP2 in a quadruple-zeta one, in PySCF, 6 runs (20 to 26 atoms): 252 to 1,996 s each on 16 vCPUs (AMD EPYC, Intel Xeon).", "CCSD(T) of a molecule or a capped cluster in a triple-zeta basis, with MP2 in a quadruple-zeta one, in PySCF, 3 runs (2 to 4 atoms): 9 to 10 s each on 8 vCPUs (AMD EPYC, Intel Xeon)."]}